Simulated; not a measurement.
{"property": "capture of carriers at a defect's level", "host": "wurtzite GaN", "formula": "GaN", "space_group": "P6_3mc", "defect": "Be on a site of Ga next to Zn on a site of Ga", "symbol": "Be_Ga–Zn_Ga", "level": "(+1/0)", "series": ["Capture at the levels of Be_Ga–Zn_Ga in wurtzite GaN", "Capture at the (+1/0) level of Be_Ga in wurtzite GaN, alone and with a neighbouring defect", "Capture at the (+1/0) level of Zn_Ga in wurtzite GaN, alone and with a neighbouring defect"], "method": "Every value is calculated by DFT, and not measured, in our plane-wave PAW DFT code. Each is under its method's name: the screened hybrid HSE06; DD-r²SCAN, which is r²SCAN with a share of 1/ε∞ = 0.184 of unscreened exact exchange; the middle-range hybrid HISS; or plain r²SCAN, whose gap is too narrow. The cell has 156 sites, on r²SCAN's lattice, with one mean-value k-point and smooth cutoffs centred on 480 eV (HSE06 and HISS) and 510 eV (DD-r²SCAN and r²SCAN). Each charge's start came from a search of many sites, shapes and spins in r²SCAN and HSE06, on an earlier build. HSE06 relaxed those starts. To find two states that a downhill path joins, one charge's structure is then given the other charge and relaxed. Each method relaxed both states at those spins, and followed each along the line through the minima, with closed shells kept unpolarised. Lower electronic states were searched for at both minima's structures, and not at the other points. The points take a looser SCF tolerance than the default, which moved a test's energy by under 0.2 meV. Where the carrier leaves its orbital on the defect, the difference of the two curves is extended as a straight line. Levels have Kumagai and Oba's correction (Phys. Rev. B 89, 195205), and count from that method's own band edges. The ions beyond the cell are added, as a second vibration that a point charge displaces, to the relaxation energies, Huang–Rhys factors, light, barriers and cross-sections. Cross-sections follow Alkauskas, Yan and Van de Walle (Phys. Rev. B 90, 075202), on each method's anharmonic curves. All take HSE06's electron–phonon coupling with the bands within 26 meV of the edge, uncorrected for the cell's charge, and a point charge's Sommerfeld factor at HSE06's harmonic mean mass. That analysis is by our own code. There is no spin–orbit coupling, dispersion term, vibrational entropy or narrowing of the gap by vibrations.", "lab_check": {"result": "This kind missed most of the marks that were set before it was compared with measurements. Only its levels passed. The figures are HSE06's, mostly for Si, Ge and GaN, and no gate oxide or silicon nitride was checked.", "levels": "Passed in HSE06 and DD-r²SCAN, and missed in the other two. 55 of 57 were found, and missed by 0.13 eV on average (10% of the gap), and by up to 0.67. DD-r²SCAN's missed by 0.13, HISS's by 0.18 and r²SCAN's by 0.28. Differences within a host missed by 0.14 eV, which is 90% of their mean size, though those over 0.2 eV had the right sign in 93% of pairs. The only three in oxides (Ga₂O₃ and ZnO) were all about 0.4 eV too shallow (34 to 71% of their depth). HSE06's gaps of GaN and AlN are 8% too narrow, and the other hybrids' 5 to 16% too wide. Oxides' gaps may be further off.", "relaxation_energies": "Missed. 20 were too large by 0.17 eV on average (53% of the measured mean), as an offset and not a factor, and the other hybrids' were larger still. In GaN about 0.07 eV of that comes from how the measured ones are defined. Changes within a host were good to 28%, and those over 0.1 eV had the right sign in 96% of pairs. Ten phonon energies were 37% too low, largely as they leave out the ions beyond the cell.", "light": "Missed. All 16 energies were too low, by 0.45 eV on average (17%; DD-r²SCAN's missed by 12% and HISS's by 11%) and by up to 1.3 in ZnO, though changes over 0.2 eV within a host all had the right sign. Ten widths in GaN were within 11% on average, but their order was unreliable.", "cross_sections": "Missed badly. 30 of 44 got a value. The 16 that release under three times their relaxation energy were off by a median factor of 10, and by up to 10⁵. The other 14 were off by a median factor of about 6,000, and by up to 10¹⁰ or more, nearly all too low, as were all 7 at attractive centres.", "barriers": "Missed. The cross-sections' own had a value for only 11, which missed by 0.02 eV on average, or as much as their size. Of the 16 classical barriers on the curves, 8 were under 0.1 eV, and the rest were 0.12 to 2.3 eV. So a high barrier or a small cross-section here doesn't show that the real capture is slow."}, "known_error": "A random sample, of 69 levels of 25 defects, was repeated in HSE06 in a cell about twice as large, at one k-point. In gaps over 2 eV the levels moved by 0.3% of the gap on average, the relaxation energies by 1.5% of their mean and the barriers by 5% of theirs. In narrower gaps those were 1.3%, 7% and 27%, the last mostly in a few cases. Cross-sections typically moved under twofold, but at worst by over 10⁵ (in Ge). By the later, fuller set of those repeats, about one in nine distances between the minima, and one in seven Huang–Rhys factors, moved by 10% or more. Searching 26 crossings in all coordinates changed their barriers by about 20% of their mean, and lowered 5 by over 0.1 eV. In a small cell, VASP's HSE06 repeated 172 sums of the two relaxation energies to 0.3% of their mean in the wider gaps, and to 0.5% in the narrower. In one more it ended in another electronic state, and was 55% higher. A barrier that rests on an extended curve is rough. Searching 61 defects again, with three times the random moves, found a lower state at 7 of their 183 stable charges (4%).", "definitions": "Q is the mass-weighted distance along the straight line from the higher charge's minimum (x = 0) to the lower's (x = 1). A charge's relaxation energy is its energy at the other's structure above its own minimum. Its phonon energy is from the cell's curvature along Q about that minimum, and its Huang–Rhys factor counts the phonons in its relaxation. A barrier on the curves is the least classical energy at which the two states meet, with the carrier at its band's edge. Tunnelling or a crossing off the line can make a real activation energy far lower, and a repulsive centre's field adds to it. Marcus's is (released − λ)²/4λ, for the mean relaxation energy λ, where the two are within twofold. A capture is inverted if it releases more than the final charge's relaxation energy. Light's energies are vertical ones, between the level and that band's edge. They're given where they lie in the gap and both charges keep the carrier on the defect, and don't show that it glows. A width is at half height, for a Gaussian. It takes one vibration along the line for all those in the cell, and so is narrower than they would give wherever soft and stiff ones both take part. A cross-section is for direct capture by many phonons alone, into one final structure, and is the coefficient over √(3kT/m), with the density-of-states mass. It leaves out capture through excited or hydrogen-like states, other vibrations, Auger capture and light, so a real one can be far larger. The carrier is taken to be in its band, though many oxides trap holes by themselves. A host's atom between the sites, with an empty site beside it, has sometimes just swung aside by about 1 Å, with its bonds whole. A small v is a vacancy.", "notes_with_values_in_HSE06_unless_they_name_another_method": ["Some of these results are doubtful; see the notes after them."], "band_gap_eV": {"HSE06": 3.21, "DD-r²SCAN": 3.69, "HISS": 4.06, "r²SCAN": 2.36}, "level_above_valence_band_eV": {"HSE06": 0.61, "DD-r²SCAN": 0.83, "HISS": 1.0, "r²SCAN": 0.06}, "distance_between_the_minima_u½Å": {"HSE06": 1.98, "DD-r²SCAN": 2.01, "HISS": 1.97, "r²SCAN": 1.98}, "longest_move_of_an_atom_Å": {"HSE06": 0.17, "DD-r²SCAN": 0.18, "HISS": 0.17, "r²SCAN": 0.19}, "part_of_each_relaxation_energy_from_ions_beyond_the_cell_eV": 0.14, "states": [{"charge": 1, "net_spin_μB": 1, "structure_in_HSE06": "One Be lies 0.34 Å from a 4-fold site of Ga, with 4 N at 1.66 to 1.93 Å. One Zn lies 0.33 Å from a 4-fold site of Ga, with 3 N at 1.94 to 1.95 Å. Those two atoms are 3.41 Å apart. Of the host's other atoms, these have drawn together: N–N from 3.18 to 1.38 Å. Of the host's other atoms, these have drawn apart: N–Ga from 1.95 to 3.23 Å.", "relaxation_is_a_rough_one_from_an_extended_curve_in": "HSE06, DD-r²SCAN and r²SCAN", "relaxation_energy_eV": {"HSE06": 1.06, "DD-r²SCAN": 1.12, "HISS": 1.23, "r²SCAN": 0.85}, "phonon_energy_meV": {"HSE06": 50, "DD-r²SCAN": 52, "HISS": 53, "r²SCAN": 48}, "Huang_Rhys_factor": {"HSE06": 20.0, "DD-r²SCAN": 20.0, "HISS": 22.0, "r²SCAN": 16.0}}, {"charge": 0, "net_spin_μB": 0, "structure_in_HSE06": "One Be lies on a 4-fold site of Ga, with 4 N at 1.70 to 1.75 Å. One Zn lies on a 4-fold site of Ga, with 3 N at 1.94 to 1.96 Å. Those two atoms are 3.38 Å apart. Of the host's other atoms, these have drawn together: N–N from 3.18 to 1.59 Å. Of the host's other atoms, these have drawn apart: N–Ga from 1.95 to 2.97 Å.", "relaxation_energy_eV": {"HSE06": 1.11, "DD-r²SCAN": 1.17, "HISS": 1.23, "r²SCAN": 1.03}, "phonon_energy_meV": {"HSE06": 44, "DD-r²SCAN": 44, "HISS": 47, "r²SCAN": 40}, "Huang_Rhys_factor": {"HSE06": 24.0, "DD-r²SCAN": 25.0, "HISS": 25.0, "r²SCAN": 23.0}}], "electron_capture": {"reaction": "Be_Ga–Zn_Ga(+1) + e⁻ → Be_Ga–Zn_Ga(0)", "centre": "attractive", "energy_released_eV": {"HSE06": 2.6, "DD-r²SCAN": 2.86, "HISS": 3.06, "r²SCAN": 2.31}, "Marcus's_barrier_eV": {"HSE06": 0.53, "DD-r²SCAN": 0.64, "HISS": 0.68, "r²SCAN": 0.5}, "emitted_light_eV": {"HSE06": 1.49, "DD-r²SCAN": 1.69, "HISS": 1.82, "r²SCAN": 1.28}, "its_width_at_0_K_eV": {"HSE06": 0.56, "DD-r²SCAN": 0.58, "HISS": 0.6, "r²SCAN": 0.55}, "doubts_on_the_cross_section": "An attractive centre often captures much faster through its hydrogen-like states.", "direct_multiphonon_cross_section_at_300_K_cm²": {"HSE06": 9.5e-20, "DD-r²SCAN": 8.1e-21, "HISS": 2.2e-21, "r²SCAN": 9.4e-19}, "its_range_among_the_hybrids_in_decades": 1.6, "in_HSE06": {"coupling_eV_per_u½Å": 0.06, "coupling_taken_at": "Be_Ga–Zn_Ga(+1)", "Sommerfeld_factor_at_300_K": 7.4, "coefficient_at_300_K_cm³_per_s": 2.5e-12, "cross_section_cm²": {"150 K": 4.6e-20, "450 K": 3.4e-19}, "its_activation_energy_near_300_K_eV": 0.06}}, "hole_capture": {"reaction": "Be_Ga–Zn_Ga(0) + h⁺ → Be_Ga–Zn_Ga(+1)", "centre": "neutral", "energy_released_eV": {"HSE06": 0.61, "DD-r²SCAN": 0.83, "HISS": 1.0, "r²SCAN": 0.06}, "barrier_rests_on_an_extended_curve_in": "HSE06, DD-r²SCAN and r²SCAN", "barrier_on_the_curves_eV": {"HSE06": 0.05, "DD-r²SCAN": 0.02, "HISS": 0.01}, "Marcus's_barrier_eV": {"HSE06": 0.05, "DD-r²SCAN": 0.02, "HISS": 0.01, "r²SCAN": 0.21}, "absorbed_light_that_frees_the_carrier_eV": {"HSE06": 1.72, "DD-r²SCAN": 2.0, "HISS": 2.23, "r²SCAN": 1.08}, "direct_multiphonon_cross_section_at_300_K_cm²": {"HSE06": 8.4e-16, "DD-r²SCAN": 2.7e-15, "HISS": 3.4e-15, "r²SCAN": 2e-18}, "its_range_among_the_hybrids_in_decades": 0.6, "in_HSE06": {"coupling_eV_per_u½Å": 0.024, "coupling_taken_at": "Be_Ga–Zn_Ga(+1)", "Sommerfeld_factor_at_300_K": 1.0, "coefficient_at_300_K_cm³_per_s": 8.4e-09, "cross_section_cm²": {"150 K": 8.3e-16, "450 K": 8.6e-16}, "its_activation_energy_near_300_K_eV": 0.0}}, "agreement_between_methods": {"the_level_lies": {"in the gap's lower half": "HSE06, DD-r²SCAN, HISS and r²SCAN"}, "the_lower_barrier_on_the_curves_is": {"the hole's": "HSE06, DD-r²SCAN, HISS and r²SCAN"}, "the_electron's_capture_is": {"inverted": "HSE06, DD-r²SCAN, HISS and r²SCAN"}, "the_hole's_capture_is": {"not inverted": "HSE06, DD-r²SCAN, HISS and r²SCAN"}, "range_of_λ_among_the_hybrids_as_percent_of_its_mean": 13}, "atoms_in_HSE06": {"orbital_that_takes_the_carrier": "By Löwdin's projections at x = 0.5 and one k-point, which can make like atoms differ, it has 35% on N4 (mostly p) and 33% on N3 (mostly p), and 3% on the half of the atoms that is furthest from the defect.", "bonds_and_near_distances_that_change_most_Å_from_+1_to_0": ["N3–N4 1.382 → 1.592", "N4–Be1 1.927 → 1.746", "N3–Be1 1.863 → 1.701", "N1–Be1 1.657 → 1.738", "N2–Be1 1.668 → 1.745", "Ga1–N3 2.071 → 2.000"], "columns": "atom | place at x = 0, in Å from the defect's middle | move to x = 1, in Å | moments at x = 0 and 1, in μB | Bader charges likewise", "nearest_atoms": ["Be1 | -1.70 0.06 0.04 | -0.03 -0.10 -0.06 | 0.06 0.00 | 1.71 1.70", "Zn1 | 1.70 -0.06 -0.04 | -0.05 -0.02 -0.01 | 0.00 0.00 | 1.07 1.09", "N1 | -1.74 1.52 -0.73 | 0.00 0.01 0.00 | 0.01 0.00 | -1.88 -1.83", "N2 | -1.74 -0.18 1.69 | 0.00 0.00 0.03 | 0.02 0.00 | -1.87 -1.83", "N3 | -1.07 -1.39 -0.95 | 0.09 0.09 0.06 | 0.34 0.00 | -0.99 -1.26", "N4 | -2.45 -1.41 -0.97 | -0.12 0.10 0.07 | 0.37 0.00 | -0.96 -1.27", "N5 | 1.43 1.70 -0.81 | 0.00 0.00 0.00 | 0.00 0.00 | -1.66 -1.66", "N6 | 3.09 -1.18 -0.81 | -0.01 0.00 0.00 | 0.00 0.00 | -1.66 -1.66", "N7 | 1.44 -0.23 1.88 | 0.00 0.00 0.00 | 0.00 0.00 | -1.66 -1.66", "Ga1 | -0.23 -1.12 -2.83 | -0.03 -0.02 0.08 | 0.02 0.00 | 1.67 1.67"]}, "curves_in_HSE06": {"columns": "x | Q in u½Å | the cell's energy in eV above its own minimum, of Be_Ga–Zn_Ga(+1) | of Be_Ga–Zn_Ga(0). Brackets mark a point that the curve leaves out, as one charge's electrons are changing their state there or before it, and a dash one that wasn't obtained.", "points": ["-1.27 | -2.52 | 2.641 | (5.813)", "-0.97 | -1.93 | 1.433 | 4.230", "-0.67 | -1.33 | 0.630 | 2.917", "-0.36 | -0.72 | 0.167 | 1.862", "0.00 | 0.00 | 0.000 | 0.969", "0.25 | 0.50 | 0.069 | 0.533", "0.50 | 0.99 | 0.260 | 0.232", "0.75 | 1.49 | 0.542 | 0.057", "1.00 | 1.98 | (0.808) | 0.000", "1.39 | 2.76 | (0.945) | 0.134", "1.83 | 3.63 | – | 0.592", "2.28 | 4.53 | – | 1.387", "2.78 | 5.52 | – | 2.563"]}, "host_crystal": {"primitive_cell_Å": ["3.1839 0.0000 0.0000", "-1.5920 2.7574 0.0000", "0.0000 0.0000 5.1846"], "supercell_matrix": [[3, -1, 1], [-2, -3, 2], [1, -2, -2]], "nearest_image_Å": 12.6, "means_over_directions_in_r²SCAN": {"optical_permittivity": 5.43, "static_permittivity": 9.95, "mean_longitudinal_optical_phonon_meV": 91}, "masses_of_one_band_and_valley_in_HSE06": {"electron": {"density_of_states": 0.2, "harmonic_mean": 0.2}, "hole": {"density_of_states": 1.4, "harmonic_mean": 0.51}}}, "notes_on_the_results": {"notes_with_values_in_HSE06_unless_they_name_another_method": ["Be_Ga–Zn_Ga(0) is never the lowest charge (a negative U), by at least 0.10 eV: +1 and -1 are equal at 0.51 eV from the valence band's edge."]}, "run_times": ["HSE06 relaxation and search for lower electronic states in our DFT code, 3 runs (156 atoms): 20 to 22 s each on one H100.", "HSE06 in our DFT code: both charges' relaxations, the points of both curves, and the searches for lower electronic states (156 atoms): 171 s on one H100.", "HSE06 relaxation of the perfect supercell, and band edges in the primitive cell, in our DFT code (156 atoms): 19 s on one H200.", "HSE06 electron–phonon couplings with the band edges in our DFT code (156 atoms): 82 s on one H100.", "DD-r²SCAN in our DFT code: both charges' relaxations, the points of both curves, and the searches for lower electronic states (156 atoms): 224 s on one H100.", "DD-r²SCAN relaxation of the perfect supercell, and band edges in the primitive cell, in our DFT code (156 atoms): 17 s on one H200.", "HISS in our DFT code: both charges' relaxations, the points of both curves, and the searches for lower electronic states (156 atoms): 246 s on one H100.", "HISS relaxation of the perfect supercell, and band edges in the primitive cell, in our DFT code (156 atoms): 28 s on one H200.", "r²SCAN in our DFT code: both charges' relaxations, the points of both curves, and the searches for lower electronic states (156 atoms): 872 s on 32 vCPUs (AMD EPYC 9755).", "r²SCAN relaxation of the perfect supercell, and band edges in the primitive cell, in our DFT code (156 atoms): 12 s on one H200."]}